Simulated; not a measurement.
{"material": "amorphous SiO₂/largely crystalline HfO₂ with an oxide layer of 50% Sm and 50% V", "family": "dipole layers between amorphous silica and largely crystalline hafnia", "design": {"dopant": "Sm", "codopant": "V", "share": 50}, "added_cations_1e14_per_cm2": {"Sm": 3.63, "V": 3.63}, "method": "Learned potentials made this structure. NEP89 quenched the two films, and PET-MAD relaxed them, and then, with every mass set to 25 u, melted the middle of the stack at 5000 K, held it at 3200 K for 4.5 ps, cooled it to 1400 K in 9 ps and then to 100 K, and relaxed it. r²SCAN in our DFT code at 500 eV (PAW, Γ point, dipole correction) then relaxed it for up to 12 steps, towards 0.12 eV/Å. Atoms tagged 0 stayed where the potentials put them, and those tagged 2 moved as one body. The undoped stacks' and crystalline oxides' values were calculated beforehand in our DFT code, with the same PAW files. A threshold shift is the vacuum step of a blank, which is the same stack with a layer of HfO₂, less this stack's. The learned potential is poor for open 4f shells, so it melted Y in place of Sm, and only the DFT relaxation tells the two apart. There Sm is trivalent, with its 4f electrons held in the core, so their levels are left out of the gap.", "check_against_measurements": "This method missed its check: for six elements, differences between mean shifts were 0.32 V off, where 0.25 was allowed and predicting no change gives 0.44. That supports a large change's direction, and not its size. The other quantities are unchecked. No measured shift was compared for Sm. No measured shift was compared for V.", "limits": "There is no silicon channel, gate metal or fixed charge, and the layer was put at the interface by hand. The potentials have no explicit long-range electrostatics. PET-MAD's energies favour large dipoles more than r²SCAN's do, so it probably exaggerates differences between layers. The slab's free faces can set its gap. The melt's height is fixed by an assumed volume for each oxide, which the added thickness mostly repeats.", "note": "This is one small glass. Its step scatters from glass to glass by 0.6 to 1.2 V, depending on the layer, so only the mean of many is a prediction. A state's shares are as our DFT code divides it among the atoms, and another division would give other shares.", "caution": "Some of these results are doubtful; see the notes after them.", "zero_of_the_shifts": "The blank only adds HfO₂ to HfO₂, which should shift nothing, yet its vacuum step lies 0.26 ± 0.05 V from that of the stack with no layer, for an unknown cause. So the zero of these shifts is unsure by about that much, and those from the blank were mostly more negative than the measured ones. This layer's mean shift is negative from the blank and positive from the stack with no layer, so the calculation doesn't show which way it moves a threshold.", "threshold_shift_of_all_cells_V": {"mean": -0.241, "standard_error": 0.066, "cells": 127, "mean_from_the_stack_with_no_layer": 0.026}, "r2SCAN": {"vacuum_step_hafnia_less_silica_eV": -0.614, "slab_gap_eV": 1.854, "highest_filled_state_shares": {"O": 0.94, "Si": 0.0, "Hf": 0.05, "Sm": 0.0, "V": 0.01}, "lowest_empty_state_shares": {"O": 0.22, "Si": 0.0, "Hf": 0.02, "Sm": 0.02, "V": 0.74}, "threshold_shift_V": -0.271, "largest_force_left_eV_per_angstrom": 0.822, "dopants": {"Sm": {"effective_coordination_number": 6.22, "oxygen_bond_angstrom": 2.367, "share_of_its_oxygens_on_Si": 0.37, "share_of_its_oxygens_on_Hf": 0.37}, "V": {"effective_coordination_number": 4.08, "oxygen_bond_angstrom": 1.737, "share_of_its_oxygens_on_Si": 0.0, "share_of_its_oxygens_on_Hf": 0.62}}, "Si_O_Si_bridges": 46, "oxygens_on_one_Si": 4, "O_O_bonds": 0}, "structure_from_the_learned_potentials": {"cell_angstrom": [10.5, 10.5, 30.0], "elements": "O Si O O O O Si O O O Si O O Si O O Si Si Si O O Si O O O Si Si O Si O O O Si O O Si Si O O Si O Si O Si O O O O Si Si O O Si O O Si O O Si O O O O O O O Si O O O Si O O O Hf O O O O O Hf O O Hf O O Hf O O O Hf O O O Hf O O O Hf O Hf O O O O O O O O O O O Hf O O Hf Hf Hf O O Hf O O Hf Hf Hf Hf Hf Hf Hf O O O Hf Hf Hf O O O O O O Hf O O O O Sm V O O O O Sm V O O O V O O O Sm O O V Sm O", "tags": "010010001011001101110100101100110100100110001000000100100001011101101111112212221112112212212112212111222112122222112122222121222111111121111212111111111111111111111111", "positions_angstrom": [[7.891, 5.193, 6.551], [9.27, 1.7, 10.674], [6.822, 0.282, 8.28], [1.609, 0.13, 8.231], [1.912, 1.519, 10.516], [0.536, 1.276, 6.109], [8.693, 3.921, 7.215], [8.406, 7.182, 8.252], [2.931, 8.791, 12.213], [0.491, 7.145, 8.144], [9.665, 4.506, 10.156], [7.766, 1.626, 10.104], [2.058, 3.404, 5.601], [9.74, 7.282, 9.19], [9.508, 6.13, 10.355], [7.006, 8.722, 10.063], [4.563, 2.6, 8.489], [1.736, 7.788, 12.792], [1.964, 5.003, 11.032], [6.496, 4.021, 11.774], [5.439, 8.671, 7.984], [9.704, 9.269, 11.59], [3.94, 5.146, 5.462], [1.858, 6.798, 5.871], [3.035, 5.3, 9.924], [4.308, 0.776, 6.16], [5.843, 5.449, 11.452], [0.389, 8.648, 12.491], [6.03, 9.64, 9.134], [7.02, 7.79, 6.078], [5.531, 8.689, 12.209], [4.809, 10.076, 10.191], [7.302, 1.797, 8.546], [9.862, 8.666, 10.067], [4.41, 7.724, 5.716], [0.564, 7.515, 6.548], [6.966, 8.208, 11.602], [9.622, 7.086, 5.92], [4.414, 2.258, 5.412], [3.119, 2.345, 11.263], [9.639, 0.421, 11.615], [1.221, 1.483, 9.033], [6.127, 2.892, 8.587], [3.434, 6.524, 6.198], [1.725, 6.295, 11.993], [3.928, 3.719, 7.535], [5.436, 10.142, 5.803], [4.317, 1.161, 7.752], [8.194, 6.815, 6.671], [3.628, 3.622, 5.946], [8.135, 2.38, 7.262], [1.863, 7.244, 14.306], [0.884, 2.815, 6.53], [3.536, 6.479, 7.808], [10.139, 1.525, 9.321], [1.424, 10.497, 6.609], [8.848, 4.271, 8.775], [2.868, 0.084, 5.873], [5.616, 8.594, 6.367], [9.357, 3.26, 11.207], [0.703, 9.109, 6.29], [6.992, 6.597, 11.913], [2.498, 3.752, 11.959], [3.887, 7.75, 10.122], [10.112, 3.799, 6.441], [4.034, 2.729, 9.986], [4.054, 6.362, 9.337], [1.507, 2.741, 8.046], [5.5, 5.776, 9.87], [8.301, 8.792, 12.29], [4.223, 8.884, 11.222], [0.765, 4.421, 10.138], [6.652, 6.18, 20.894], [8.156, 1.022, 18.922], [10.067, 0.67, 23.059], [8.32, 10.054, 22.772], [8.276, 3.896, 19.257], [6.568, 9.732, 24.584], [8.318, 7.33, 22.58], [8.315, 2.081, 22.572], [4.61, 7.278, 17.071], [0.462, 1.846, 18.54], [5.122, 4.046, 14.77], [4.816, 8.584, 24.161], [10.066, 6.348, 20.979], [8.215, 9.242, 18.039], [1.316, 8.586, 24.164], [1.316, 4.808, 22.774], [9.707, 2.574, 16.151], [4.816, 10.055, 22.769], [8.316, 3.332, 24.158], [3.555, 3.053, 16.611], [8.317, 4.805, 22.772], [2.762, 3.238, 20.033], [8.473, 7.468, 20.534], [3.068, 2.039, 24.528], [3.071, 7.29, 24.537], [3.185, 8.574, 20.614], [6.567, 5.919, 23.063], [3.179, 0.906, 20.996], [9.92, 10.473, 18.85], [6.314, 3.441, 20.704], [4.814, 4.807, 22.773], [6.563, 7.291, 24.532], [6.566, 2.039, 24.526], [2.832, 6.003, 20.911], [4.02, 1.705, 12.406], [4.813, 7.332, 22.577], [4.573, 6.873, 15.092], [4.814, 2.081, 22.572], [10.063, 2.038, 24.531], [1.316, 10.056, 22.771], [3.066, 0.67, 23.057], [1.313, 7.334, 22.582], [6.771, 8.795, 20.601], [8.086, 2.346, 20.46], [8.318, 8.584, 24.163], [2.893, 5.113, 19.07], [3.065, 9.732, 24.584], [1.313, 2.083, 22.574], [4.815, 3.332, 24.158], [10.068, 9.73, 24.588], [10.064, 7.288, 24.54], [1.407, 7.688, 20.502], [10.066, 5.922, 23.066], [1.227, 2.887, 16.753], [1.315, 3.334, 24.16], [6.568, 0.668, 23.056], [3.065, 5.922, 23.065], [6.502, 10.248, 19.156], [1.539, 6.795, 18.778], [1.424, 4.401, 15.366], [6.535, 0.932, 20.918], [6.566, 4.908, 19.256], [4.94, 7.755, 20.444], [4.679, 2.231, 20.316], [6.566, 4.48, 24.586], [4.862, 3.784, 18.678], [9.995, 8.812, 20.097], [5.924, 5.28, 16.991], [2.203, 0.924, 16.673], [10.066, 4.479, 24.588], [1.486, 1.704, 20.347], [3.064, 4.48, 24.588], [0.306, 9.644, 17.153], [9.5, 7.18, 16.499], [4.713, 6.313, 19.055], [5.808, 2.62, 13.169], [8.1, 2.907, 15.621], [5.023, 0.996, 18.841], [4.698, 5.678, 12.584], [1.611, 10.25, 19.229], [1.267, 4.377, 18.004], [3.152, 5.346, 14.215], [5.109, 3.678, 16.733], [2.969, 8.652, 17.022], [7.644, 1.98, 14.29], [6.541, 2.642, 16.652], [1.949, 9.977, 17.48], [5.343, 8.686, 18.492], [10.02, 1.095, 20.845], [3.231, 5.813, 17.036], [1.114, 6.286, 16.619], [8.02, 4.496, 15.124], [6.796, 7.583, 16.225], [8.127, 7.663, 17.281], [6.367, 5.965, 14.535], [7.911, 6.618, 18.686]]}, "structure_after_r2SCAN": {"cell_angstrom": [10.5, 10.5, 30.0], "elements": "O Si O O O O Si O O O Si O O Si O O Si Si Si O O Si O O O Si Si O Si O O O Si O O Si Si O O Si O Si O Si O O O O Si Si O O Si O O Si O O Si O O O O O O O Si O O O Si O O O Hf O O O O O Hf O O Hf O O Hf O O O Hf O O O Hf O O O Hf O Hf O O O O O O O O O O O Hf O O Hf Hf Hf O O Hf O O Hf Hf Hf Hf Hf Hf Hf O O O Hf Hf Hf O O O O O O Hf O O O O Sm V O O O O Sm V O O O V O O O Sm O O V Sm O", "tags": "010010001011001101110100101100110100100110001000000100100001011101101111112212221112112212212112212111222112122222112122222121222111111121111212111111111111111111111111", "positions_angstrom": [[7.891, 5.193, 6.551], [9.352, 1.678, 10.66], [6.822, 0.282, 8.28], [1.609, 0.13, 8.231], [1.9, 1.574, 10.504], [0.536, 1.276, 6.109], [8.693, 3.921, 7.215], [8.406, 7.182, 8.252], [2.942, 8.853, 12.059], [0.491, 7.145, 8.144], [9.603, 4.526, 10.178], [7.787, 1.684, 10.134], [2.058, 3.404, 5.601], [9.74, 7.282, 9.19], [9.463, 6.161, 10.372], [7.088, 8.862, 10.053], [4.563, 2.6, 8.489], [1.788, 7.743, 12.511], [1.941, 5.101, 10.732], [7.419, 4.312, 11.031], [5.439, 8.671, 7.984], [9.753, 9.262, 11.579], [3.94, 5.146, 5.462], [1.858, 6.798, 5.871], [3.252, 5.192, 9.854], [4.308, 0.776, 6.16], [6.272, 5.444, 10.919], [0.44, 8.647, 12.46], [6.03, 9.64, 9.134], [7.02, 7.79, 6.078], [5.59, 8.847, 12.196], [4.789, 10.087, 10.14], [7.302, 1.797, 8.546], [9.862, 8.674, 10.049], [4.41, 7.724, 5.716], [0.564, 7.515, 6.548], [7.008, 8.358, 11.58], [9.622, 7.086, 5.92], [4.414, 2.258, 5.412], [3.046, 2.465, 11.253], [9.718, 0.396, 11.571], [1.221, 1.483, 9.033], [6.127, 2.892, 8.587], [3.434, 6.524, 6.198], [1.664, 6.535, 11.403], [3.928, 3.719, 7.535], [5.436, 10.142, 5.803], [4.317, 1.161, 7.752], [8.194, 6.815, 6.671], [3.628, 3.622, 5.946], [8.135, 2.38, 7.262], [2.026, 6.97, 13.873], [0.884, 2.815, 6.53], [3.536, 6.479, 7.808], [10.123, 1.446, 9.254], [1.424, 10.497, 6.609], [8.848, 4.271, 8.775], [2.868, 0.084, 5.873], [5.616, 8.594, 6.367], [9.652, 3.185, 11.174], [0.703, 9.109, 6.29], [6.975, 6.744, 11.688], [2.352, 3.886, 11.778], [4.15, 7.633, 10.196], [10.112, 3.799, 6.441], [4.116, 2.685, 10.023], [4.195, 6.324, 9.257], [1.507, 2.741, 8.046], [5.746, 5.805, 9.417], [8.347, 8.836, 12.318], [4.286, 8.89, 11.193], [0.715, 4.571, 9.865], [6.834, 6.229, 19.977], [8.354, 1.038, 18.046], [10.256, 0.729, 22.14], [8.508, 10.113, 21.853], [8.513, 3.926, 18.37], [6.756, 9.791, 23.665], [8.507, 7.39, 21.661], [8.504, 2.14, 21.654], [4.682, 7.333, 16.168], [0.665, 1.801, 17.699], [5.718, 3.813, 14.138], [5.005, 8.644, 23.242], [10.252, 6.394, 20.067], [8.381, 9.322, 17.077], [1.505, 8.646, 23.246], [1.504, 4.867, 21.856], [9.964, 2.065, 15.314], [5.005, 10.114, 21.851], [8.505, 3.391, 23.24], [3.855, 3.129, 15.624], [8.506, 4.865, 21.854], [2.978, 3.264, 19.184], [8.658, 7.512, 19.636], [3.257, 2.098, 23.609], [3.26, 7.35, 23.618], [3.382, 8.599, 19.681], [6.756, 5.978, 22.145], [3.37, 0.92, 20.072], [10.094, 10.493, 17.94], [6.531, 3.472, 19.811], [5.003, 4.866, 21.854], [6.752, 7.35, 23.613], [6.754, 2.099, 23.608], [3.086, 6.056, 19.994], [3.958, 1.969, 12.436], [5.002, 7.391, 21.658], [4.902, 6.654, 14.263], [5.003, 2.14, 21.654], [10.252, 2.097, 23.612], [1.505, 10.115, 21.853], [3.255, 0.729, 22.139], [1.502, 7.393, 21.663], [6.951, 8.832, 19.661], [8.292, 2.371, 19.556], [8.507, 8.643, 23.244], [3.088, 5.111, 18.163], [3.254, 9.792, 23.666], [1.502, 2.142, 21.656], [5.004, 3.391, 23.24], [10.257, 9.79, 23.669], [10.253, 7.348, 23.622], [1.599, 7.742, 19.58], [10.255, 5.981, 22.148], [1.412, 2.729, 15.931], [1.504, 3.393, 23.242], [6.757, 0.728, 22.138], [3.254, 5.981, 22.146], [6.664, 10.285, 18.228], [1.705, 6.77, 17.904], [1.424, 4.158, 14.591], [6.698, 0.968, 19.993], [6.792, 4.916, 18.374], [5.122, 7.757, 19.509], [4.891, 2.252, 19.424], [6.754, 4.539, 23.667], [5.069, 3.755, 17.822], [10.163, 8.84, 19.172], [6.349, 5.005, 16.214], [2.487, 0.902, 15.829], [10.255, 4.538, 23.67], [1.69, 1.743, 19.486], [3.253, 4.539, 23.669], [0.48, 9.653, 16.239], [9.465, 7.21, 15.406], [4.921, 6.325, 18.066], [6.108, 2.708, 12.122], [8.43, 2.62, 14.794], [5.214, 1.065, 17.893], [5.143, 4.954, 11.954], [1.787, 10.189, 18.333], [1.504, 4.242, 17.196], [3.523, 4.836, 13.91], [5.533, 3.404, 15.969], [3.141, 8.678, 16.078], [7.905, 1.968, 13.316], [6.938, 2.332, 15.898], [2.122, 9.958, 16.602], [5.476, 8.737, 17.593], [10.214, 1.117, 19.953], [3.344, 5.822, 16.13], [1.038, 6.103, 15.793], [8.602, 4.271, 14.598], [6.828, 7.616, 15.478], [8.241, 7.736, 16.394], [6.902, 5.768, 14.002], [8.144, 6.665, 17.777]]}, "notes_on_the_results": {"known_limit": "Where our DFT code holds a lanthanide's 4f shell in the core, it uses pslibrary's PAW files with an added f projector. That projector was set by agreement with VASP, so a repeat in VASP isn't wholly independent. "}, "run_times": ["melt and quench of 2 cells with the learned potential PET-MAD, 64 runs (168 atoms): 2,203 to 5,305 s each on 4 vCPUs (AMD EPYC, Intel Xeon).", "r²SCAN relaxation in our DFT code, 128 runs (168 atoms): 153 to 782 s each on 16 vCPUs (AMD EPYC, Intel Xeon).", "HSE06 single point in our DFT code, 4 runs (168 atoms): 536 to 917 s each on 16 vCPUs (AMD EPYC)."]}